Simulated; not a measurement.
{"formula": "CdAlAsSe", "space_group": "R3m", "property": "Seebeck coefficient against doping and temperature", "of": {"carriers": "electrons"}, "method": {"name": "Boltzmann equation at a constant relaxation time, on HSE06's bands with spin–orbit coupling, as our own script fitted them to its levels and r²SCAN's", "program": "The DFT code and BoltzTraP2 26.3.1"}, "notes": ["BoltzTraP2 interpolated the bands from 138 k-points that symmetry leaves distinct, and misses further points near the edges by about 1 meV.", "Each mass is that of one parabolic band with as many electrons and the same conductivity or Seebeck coefficient.", "The values without an axis are for grains of all orientations side by side.", "While one sign of carrier conducts, the coefficient depends on how the relaxation time changes with energy, and not on its length. The second set of values has scattering in proportion to the density of states, which in doped crystals missed measurements by more, nearly always falling short, and sometimes had the wrong sign.", "Doping only moves the Fermi level in the static crystal's bands, which is crude at 10²¹ per cm³. Phonon drag and polarons are left out, and whether the crystal can be so doped or so heated isn't calculated.", "The remaining notes are on the crystal's structure and ground state.", "The gap in r²SCAN+rVV10 is typically 20 to 30% too narrow, by our tests."], "caution": "Some of these results are doubtful; see the notes after them.", "values": {"net_doping_per_cm3": [1e+18, 1e+19, 1e+20, 1e+21], "seebeck_coefficient_microvolt_per_K": {"300 K": [-229, -79, -21, null], "600 K": [-318, -141, -44, null], "900 K": [-374, -189, -74, null]}, "seebeck_coefficient_with_scattering_by_density_of_states_microvolt_per_K": {"300 K": [-181, -47, -4, null], "600 K": [-264, -94, -8, null], "900 K": [-314, -132, -12, null]}, "seebeck_coefficient_by_axis_microvolt_per_K": {"a": {"300 K": [-228, -78, -21, null], "600 K": [-317, -140, -44, null], "900 K": [-373, -188, -74, null]}, "c": {"300 K": [-230, -80, -22, null], "600 K": [-320, -143, -46, null], "900 K": [-376, -192, -74, null]}}, "conductivity_over_relaxation_time_1e18_per_ohm_m_s": {"300 K": [0.22, 2.0, 14, null], "600 K": [0.2, 1.9, 14, null], "900 K": [0.19, 1.8, 13, null]}, "conductivity_over_relaxation_time_by_axis_1e18_per_ohm_m_s": {"a": {"300 K": [0.21, 1.9, 13, null], "600 K": [0.19, 1.8, 13, null], "900 K": [0.18, 1.7, 12, null]}, "c": {"300 K": [0.23, 2.2, 16, null], "600 K": [0.22, 2.1, 16, null], "900 K": [0.21, 2.0, 15, null]}}, "fermi_level_above_the_conduction_band_bottom_eV": {"300 K": [0.01, 0.13, 0.49, null], "600 K": [-0.06, 0.11, 0.48, null], "900 K": [-0.14, 0.07, 0.46, null]}, "conductivity_mass_in_electron_masses": {"300 K": [0.13, 0.14, 0.2, null], "600 K": [0.14, 0.15, 0.21, null], "900 K": [0.15, 0.16, 0.21, null]}, "seebeck_mass_in_electron_masses": {"300 K": [0.12, 0.13, 0.15, null], "600 K": [0.13, 0.13, 0.16, null], "900 K": [0.13, 0.14, 0.18, null]}, "highest_power_factor_over_relaxation_time_1e10_W_per_m_K2_s": {"300 K": 1.4, "600 K": 3.8, "900 K": 7.5}, "doping_at_that_power_factor_per_cm3": {"300 K": 4e+18, "600 K": 1e+19, "900 K": 1e+20}, "seebeck_coefficient_at_that_power_factor_microvolt_per_K": {"300 K": -134, "600 K": -134, "900 K": -72}, "with_a_coefficient_of_at_least_100_microvolt_per_K": {"highest_power_factor_over_relaxation_time_1e10_W_per_m_K2_s": {"900 K": 7.0}, "doping_at_that_power_factor_per_cm3": {"900 K": 3e+19}, "seebeck_coefficient_at_that_power_factor_microvolt_per_K": {"900 K": -128}}, "gap_of_these_bands_eV": 1.89}, "structure": {"cell": {"a": 4.104, "c": 20.663}, "sites": [["Cd", "3a", 0, 0, 0], ["Al", "3a", 0, 0, 0.4935], ["As", "3a", 0, 0, 0.1254], ["Se", "3a", 0, 0, 0.6105]], "relaxed_in": "r²SCAN+rVV10", "starting_structure": "a calculated one, made by putting other elements into a structure from the Materials Project or the Crystallography Open Database and relaxing it with the learned potential PET-OMat"}, "ground_state": {"method": "r²SCAN+rVV10", "program": "dft", "energy_above_hull_meV_per_atom": 11, "magnetic_order": "none"}, "notes_on_the_results": {"notes": ["The bands are r²SCAN's, corrected by a fit to HSE06's own levels at 58 k-points. Near the edges the fit misses a point that is left out of it by about 1 meV, on average.", "The bands have a gap of 1.89 eV, against a gap of 1.56 eV in r²SCAN with spin–orbit coupling.", "Within 0.3 eV of their bottom, the conduction bands have minima at Γ (one valley).", "A null Seebeck coefficient at one doping is where the Fermi level would lie over 0.5 eV beyond the gap, which wasn't calculated.", "The highest power factor is sought among the dopings of 10¹⁷ to 10²¹ per cm³ that give the coefficient the carriers' own sign, and leave the Fermi level within 0.5 eV of the gap. At 900 K it is still rising at one of those limits. At 900 K its coefficient is under 100 μV/K in size, so the carriers' own conduction of heat would leave a poor thermoelectric."], "on_the_method": {"known_error": "In our only tests with gaps over 1 eV in r²SCAN, on three oxides and TiCoSb, whose gaps reach 2.2 eV, it fell short of all 14 measured coefficients, typically by a third."}}, "run_times": {"this_property": ["r²SCAN single point, 2 runs (4 atoms): 6 s (108 k-points) and 7 s (400 k-points) on 4 vCPUs (Intel Xeon 6975P-C).", "r²SCAN single point with band energies, 2 runs (4 atoms, 108 k-points): 4 s (bands at 3 k-points) and 10 s (bands at 68 k-points) on 4 vCPUs (Intel Xeon).", "r²SCAN+SOC single point with band energies, 5 runs (4 atoms, 108 k-points): from 13 s (bands at 12 k-points) to 22 s (bands at 66 k-points) on 4 vCPUs (AMD EPYC), summing to 89 s.", "Gaussian-process model of a hybrid's correction to the bands, 3 runs: 1 s each on 4 vCPUs (AMD EPYC), summing to 3 s.", "HSE06+SOC single point with band energies, 2 runs (4 atoms, 50 k-points, light settings): 55 s (bands at 28 k-points) and 57 s (bands at 20 k-points) on 16 vCPUs (AMD EPYC).", "BoltzTraP2, band interpolation and Boltzmann transport (4 atoms, 12 bands, 138 irreducible k-points): 15 s on 4 vCPUs (AMD EPYC).", "BoltzTraP2, band interpolation and search for valleys (4 atoms, 12 bands, 138 irreducible k-points): 11 s on 4 vCPUs (AMD EPYC).", "Together these used 40 vCPU-minutes."]}}